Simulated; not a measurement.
{"formula": "Ti2MoIr", "space_group": "P4/mmm", "property": "Mössbauer parameters", "of": {"nucleus": "193Ir"}, "method": {"name": "r²SCAN", "program": "dft", "known_error": "These runs use's own PAW data, which differ from the ground state's."}, "notes": ["Spin–orbit coupling is left out, which can move the gradients at and beside Ir. In our tests it moved some heavy elements' by next to nothing, and Bi's in Bi₂Se₃ by over half."], "values": {"sites": {"Ir": {"isomer_shift_mm_per_s": 1.49, "quadrupole_splitting_mm_per_s": 3.76, "Vzz_1e21_V_per_m2": 24.4, "asymmetry": 0, "Vzz_axis": "along c"}}}, "structure": {"cell": {"a": 4.423, "c": 3.083}, "sites": [["Ti", "2e", 0, 0.5, 0.5], ["Mo", "1a", 0, 0, 0], ["Ir", "1c", 0.5, 0.5, 0]], "relaxed_in": "r²SCAN", "starting_structure": "a calculated one from the Open Quantum Materials Database"}, "ground_state": {"method": "r²SCAN", "program": "dft", "energy_above_hull_meV_per_atom": 15, "magnetic_order": "none"}, "notes_on_the_results": {"notes": ["The parameters are for atoms at rest. Velocities are for the γ ray of 73 keV. The splitting has the sign of eQVzz, for the ground level's tabulated quadrupole moment Q of +751 mb (Stone, IAEA, INDC(NDS)-0833, 2021).", "By Löwdin's projections in the DFT code, Ir's d orbitals hold 7.95 electrons, and dxy + dx²−y² − (dxz + dyz)/2 − dz² is +0.05, with z along the axis of Vzz. These counts move charge from anions to cations, so they compare only between sites with like neighbours, and to about 0.03 electron. A positive imbalance makes Vzz more positive, but uneven p orbitals, which aren't counted, often outweigh it.", "The isomer shift is against Ir metal, from the density at the nucleus by a straight line that is fitted to the measured shifts of 7 sites. So few sites make the known error itself unsure, and five of them are complex ions, which we calculated in salts of our own choice.", "The remaining notes are on the crystal's structure and ground state.", "The crystal lies 15 meV per atom above another structure of this formula, one from the Materials Project in space group Fm-3m."]}, "run_times": {"this_property": ["r²SCAN single point with electric field gradients (4 atoms, 16,200 k-points): 55 s on 4 vCPUs (Intel Xeon).", "r²SCAN single point with electric field gradients on a coarser k-mesh as a check (4 atoms, 6,422 k-points): 58 s on 4 vCPUs (Intel Xeon).", "r²SCAN single point (4 atoms, 3,388 k-points): 18 s on 4 vCPUs (AMD EPYC).", "Together these used 8.7 vCPU-minutes."]}}